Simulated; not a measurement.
{"property": "hyperfine couplings of a paramagnetic defect, as ESR and ENDOR would see them", "host": "zinc-blende InP", "formula": "InP", "defect": "P on a site of In next to P on a site of In", "symbol": "P_In–P_In", "charge": 1, "spin_S": "1/2", "method": "Every coupling is calculated by DFT, and not measured, in the plane-wave PAW program VASP 6.6.1 (a patched build), with the tensors as in Szász, Hornos, Marsman and Gali (Phys. Rev. B 88, 075202). Each is under its method's name: the screened hybrid HSE06; DD-PBE0, an unscreened hybrid with a share of 1/ε∞ = 0.103 of exact exchange (with ε∞ from r²SCAN in our DFT code); the meta-GGA r²SCAN; or the GGA PBEsol. With less exact exchange a trapped carrier tends to spread further. The cell has 216 sites, on r²SCAN's lattice from our DFT code, with one mean-value k-point, a cutoff of 280 eV and the PAW files In and P_GW. The starting structure and the spin came from an earlier search over sites, shapes and spins, in r²SCAN and HSE06 in our DFT code. HSE06 relaxed it at that spin, aiming at forces under 0.05 eV/Å. Each method was then made self-consistent at that one structure and spin, from HSE06's orbitals. To show the one k-point's error, which is probably smaller in the hybrids, PBEsol was also run on a 2×2×2 Monkhorst–Pack mesh. It leaves out the frozen core's polarisation at In and P. No quadrupole coupling is given for In, as the field gradient there depends too much on the PAW file or on spin–orbit coupling. The calculation is scalar-relativistic, with no spin–orbit coupling, and so has no g shift and no orbital term. It has no vibrations either. Nuclear spins, moments and abundances are from EasySpin's table, after Stone (IAEA INDC(NDS)-0658 and 0650).", "lab_check": "For nuclei other than transition-metal guests' own, the method passed its check against 73 measured couplings of 45 centres: HSE06's median error in a coupling's size was 7%, with 65 within 30%. DD-PBE0's was 7%, r²SCAN's 10% and PBEsol's 19%. HSE06's median error in 16 measured quadrupole couplings' sizes was 8%, and 58 of 71 centres had the point group of their source's model. Signs weren't checked, and many of the measured values were read from abstracts or from others' tables. Another 8 measured centres have no finished calculation.", "known_error": "In tests in HSE06 on a few centres, the largest coupling of the atom with the most spin changed by up to 7% in a cell twice as large (5 centres, in SiC, AlN, Si₃N₄ and HfO₂), by up to 3% with a higher cutoff and finer grids (9 centres), and by under 1% when relaxed further (10). In the first two of those tests, weaker couplings changed by up to 11% and 6%. All of those were at the Γ point. For five more centres in smaller cells of InGaZnO₄, In₂O₃ and ZnO, three of them at a mean-value point, the higher cutoff and finer grids changed none by over 4%. In narrower gaps the spin reaches further, and the errors are larger: for Se⁺ in Si, in PBEsol, 512 sites on a mesh changed the nearest Si's coupling by about 20%, and a weaker one by over a factor of two. Each PAW file was tested on a few small radicals or free ions, against all-electron X2C in PySCF in the same functional, with the coupling's operator by our own code. Each isotope below has VASP's error in a for the worst test with s-like spin, and for the worst with pure p or d spin, whose a comes from polarisation alone, where there was such a test. Those errors are percentages of the all-electron HSE06 value, and a positive one lies on the side away from zero. With p or d spin, much of r²SCAN's and PBEsol's difference from HSE06 in a is this error in the core's treatment, so b and the atoms' spins compare the functionals more fairly. The field gradients weren't tested in that way. Quadrupole couplings of B, Zn, Ga, Ge and In may be somewhat off. Searching 61 defects again, with three times the random moves, found a lower state at 7 of their 183 stable charges (4%).", "definitions": "Couplings are for H = S·A·I, with the state's whole spin S, and include the sign of the isotope's magnetic moment. The isotropic part a is the contact term. The axial part b is half of the dipolar principal value of largest size, so an axial tensor has a + 2b along its axis and a − b across it. At g = 2, 28.0 MHz splits a line by 1 mT. Vzz is the electric field gradient's principal value of largest size, and η is |Vxx − Vyy|/|Vzz|. In the methods other than HSE06, b and Vzz are from the principal values whose axes lie nearest to HSE06's. An atom's spin is the net spin, in electrons, of all the space that is nearer to it than to any other atom, so a vacancy's is shared among its neighbours. The parts by angular momentum are those within its PAW sphere, which misses much of a diffuse orbital and can take in some of a neighbour's. Places are in Å from the defect's middle. They and the axes are in the Cartesian frame of the primitive cell below. A small v is a vacancy.", "notes": ["In the search this charge was never the lowest, at any Fermi level in the gap, so it would be seen only out of equilibrium, as after light or irradiation."], "structure_in_HSE06": {"in_words": "One P lies 0.32 Å from a 4-fold site of In, with 4 P at 2.18 to 2.63 Å. One P lies on a 4-fold site of In, with 4 P at 2.24 to 2.90 Å. Those two atoms are 4.65 Å apart.", "atoms_as_element_x_y_z_spin": ["P 0.05 1.70 1.59 0.23", "P -0.05 -1.70 -1.59 0.00", "P 1.01 0.30 0.22 0.02", "P 1.33 2.99 2.88 0.07", "P 1.12 -3.02 -2.96 0.00", "P -1.31 2.85 0.20 0.05", "P -1.44 -2.92 -0.28 0.00", "P -1.40 -0.35 -2.83 0.00", "P -1.50 0.02 2.90 0.33"]}, "spin_on_all_atoms_by_element": {"HSE06": {"In": 0.17, "P": 0.83}, "DD-PBE0": {"In": 0.18, "P": 0.82}, "r²SCAN": {"In": 0.15, "P": 0.85}, "PBEsol": {"In": 0.2, "P": 0.8}, "PBEsol on the mesh": {"In": 0.19, "P": 0.81}}, "isotopes": {"³¹P": {"I": "1/2", "γ/2π_MHz/T": 17.251, "natural_abundance_percent": 100.0, "tests_on_radicals": {"with s-like spin": {"all_electron_a_in_HSE06_MHz": 1159, "VASP's_error_percent": {"HSE06": 2, "r²SCAN": -4, "PBEsol": 3}}, "with pure p spin": {"all_electron_a_in_HSE06_MHz": 131, "VASP's_error_percent": {"HSE06": 14, "r²SCAN": -21, "PBEsol": 31}}, "VASP's_error_in_b_in_HSE06_percent": -1}}, "¹¹⁵In": {"I": "9/2", "γ/2π_MHz/T": 9.386, "Q_barn": 0.77, "natural_abundance_percent": 95.71, "tests_on_radicals": {"with s-like spin": {"all_electron_a_in_HSE06_MHz": 3007, "VASP's_error_percent": {"HSE06": -1, "r²SCAN": 1, "PBEsol": 4}}, "with pure p spin": {"all_electron_a_in_HSE06_MHz": -489, "VASP's_error_percent": {"HSE06": 8, "r²SCAN": 53, "PBEsol": 2}}, "VASP's_error_in_b_in_HSE06_percent": 2}}}, "about_the_shells": "No symmetry was imposed on the runs. The approximate point group has those of the crystal's operations that keep the nearby atoms within 0.07 Å (0.2 Å in a flexible network, if its bonds match), and the main spins and their couplings within 15%, in HSE06 or on a mesh if one was run. Spins and tensors are averaged over it, since the supercell and its k-point often have less symmetry than the defect. Where they split like nuclei by more than that, the group found is too low. A shell is the nuclei of one element that lie about as far from the defect's middle and whose principal values match within about 5% of the largest, by symmetry or by chance. Its values are their mean, and its place, neighbours and axis are those of one of them. Only the defect's own atoms, those with the most spin and the most strongly coupled are given, and none that lies nearly as close to the defect's image in the next cell. The values are for one frozen structure, whose spin can be gathered on fewer atoms than ESR finds. A real centre that hops or tunnels between like distortions shows their average, and one on another of the host's sites may differ.", "approximate_point_group": "C1", "shells": [{"nucleus": "³¹P", "count": 1, "role": "the defect's own", "place_Å": "0.05 1.70 1.59", "from_the_nearest_atom_with_the_most_spin_Å": 2.63, "neighbours": "3 P at 2.18 to 2.26 Å", "spin_on_each_atom": {"HSE06": 0.228, "DD-PBE0": 0.215, "r²SCAN": 0.229, "PBEsol": 0.199, "PBEsol on the mesh": 0.197}, "spin_in_its_sphere_in_HSE06": {"s": 0.079, "p": 0.096, "d": 0.002}, "isotropic_a_MHz": {"HSE06": 1731, "DD-PBE0": 1633, "r²SCAN": 1731, "PBEsol": 1491, "PBEsol on the mesh": 1591}, "axial_b_MHz": {"HSE06": 65.2, "DD-PBE0": 59.4, "r²SCAN": 62.2, "PBEsol": 52.1, "PBEsol on the mesh": 50.0}, "principal_values_in_HSE06_MHz": [1861, 1670, 1661], "axis_of_b_in_HSE06": "-0.66 -0.33 0.68"}, {"nucleus": "³¹P", "count": 1, "role": "the defect's own", "place_Å": "-0.05 -1.70 -1.59", "from_the_nearest_atom_with_the_most_spin_Å": 5.02, "neighbours": "3 P at 2.24 to 2.27 Å", "spin_on_each_atom": {"HSE06": 0.003, "DD-PBE0": 0.004, "r²SCAN": 0.004, "PBEsol": 0.006, "PBEsol on the mesh": 0.005}, "spin_in_its_sphere_in_HSE06": {"p": 0.001}, "isotropic_a_MHz": {"HSE06": -10.6, "r²SCAN": -10.2, "PBEsol": -1.41, "PBEsol on the mesh": -3.49}, "axial_b_MHz": {"HSE06": 1.23, "DD-PBE0": 1.52, "r²SCAN": 1.68, "PBEsol": 2.01, "PBEsol on the mesh": 1.3}, "principal_values_in_HSE06_MHz": [-12.2, -11.4, -8.11], "axis_of_b_in_HSE06": "0.33 0.49 0.81"}, {"nucleus": "³¹P", "count": 1, "role": "the one with the most spin in HSE06", "place_Å": "-1.50 0.02 2.90", "neighbours": "3 In at 2.55 to 2.56 Å and 1 P at 2.63 Å", "spin_on_each_atom": {"HSE06": 0.331, "DD-PBE0": 0.306, "r²SCAN": 0.324, "PBEsol": 0.268, "PBEsol on the mesh": 0.268}, "spin_in_its_sphere_in_HSE06": {"s": 0.046, "p": 0.151, "d": 0.003}, "isotropic_a_MHz": {"HSE06": 939, "DD-PBE0": 853, "r²SCAN": 919, "PBEsol": 784, "PBEsol on the mesh": 753}, "axial_b_MHz": {"HSE06": 91.6, "DD-PBE0": 84.6, "r²SCAN": 86.1, "PBEsol": 72.6, "PBEsol on the mesh": 73.3}, "principal_values_in_HSE06_MHz": [1122, 849, 845], "axis_of_b_in_HSE06": "0.58 0.60 -0.55"}, {"nucleus": "¹¹⁵In", "count": 1, "place_Å": "-2.93 -1.49 1.42", "from_the_nearest_atom_with_the_most_spin_Å": 2.55, "neighbours": "4 P at 2.54 to 2.67 Å", "spin_on_each_atom": {"HSE06": 0.036, "DD-PBE0": 0.036, "r²SCAN": 0.031, "PBEsol": 0.036, "PBEsol on the mesh": 0.033}, "spin_in_its_sphere_in_HSE06": {"s": 0.007, "p": 0.012, "d": 0.008}, "isotropic_a_MHz": {"PBEsol": 227}, "axial_b_MHz": {"HSE06": 11.1, "DD-PBE0": 10.3, "r²SCAN": 10.0, "PBEsol": 9.39, "PBEsol on the mesh": 8.81}, "principal_values_in_HSE06_MHz": [197, 167, 160], "axis_of_b_in_HSE06": "0.37 0.17 0.91"}, {"nucleus": "¹¹⁵In", "count": 1, "place_Å": "2.91 4.46 1.45", "from_the_nearest_atom_with_the_most_spin_Å": 6.42, "neighbours": "4 P at 2.54 to 2.59 Å", "spin_on_each_atom": {"HSE06": 0.024, "DD-PBE0": 0.024, "r²SCAN": 0.023, "PBEsol": 0.025, "PBEsol on the mesh": 0.022}, "spin_in_its_sphere_in_HSE06": {"s": 0.007, "p": 0.012, "d": 0.004}, "isotropic_a_MHz": {"HSE06": 179, "DD-PBE0": 189, "r²SCAN": 192, "PBEsol on the mesh": 158}, "axial_b_MHz": {"HSE06": 8.66, "DD-PBE0": 8.39, "r²SCAN": 8.57, "PBEsol": 7.93, "PBEsol on the mesh": 7.17}, "principal_values_in_HSE06_MHz": [197, 172, 169], "axis_of_b_in_HSE06": "-0.38 -0.43 0.82"}, {"nucleus": "³¹P", "count": 1, "place_Å": "1.33 2.99 2.88", "from_the_nearest_atom_with_the_most_spin_Å": 4.1, "neighbours": "1 P at 2.23 Å and 3 In at 2.59 to 2.64 Å", "spin_on_each_atom": {"HSE06": 0.073, "DD-PBE0": 0.072, "r²SCAN": 0.073, "PBEsol": 0.069, "PBEsol on the mesh": 0.073}, "spin_in_its_sphere_in_HSE06": {"s": 0.004, "p": 0.027, "d": 0.004}, "isotropic_a_MHz": {"HSE06": 87.0, "DD-PBE0": 87.0, "r²SCAN": 96.6, "PBEsol": 86.8, "PBEsol on the mesh": 88.5}, "axial_b_MHz": {"HSE06": 20.1, "DD-PBE0": 19.5, "r²SCAN": 19.3, "PBEsol": 17.5, "PBEsol on the mesh": 19.5}, "principal_values_in_HSE06_MHz": [127, 69.3, 64.5], "axis_of_b_in_HSE06": "0.69 0.59 0.41"}, {"nucleus": "¹¹⁵In", "count": 1, "place_Å": "-0.03 4.40 -1.45", "from_the_nearest_atom_with_the_most_spin_Å": 6.35, "neighbours": "4 P at 2.54 to 2.61 Å", "spin_on_each_atom": {"HSE06": 0.016, "DD-PBE0": 0.016, "r²SCAN": 0.015, "PBEsol": 0.016, "PBEsol on the mesh": 0.019}, "spin_in_its_sphere_in_HSE06": {"s": 0.004, "p": 0.007, "d": 0.003}, "isotropic_a_MHz": {"PBEsol": 109, "PBEsol on the mesh": 147}, "axial_b_MHz": {"HSE06": 5.61, "DD-PBE0": 5.48, "r²SCAN": 5.58, "PBEsol": 5.05, "PBEsol on the mesh": 5.94}, "principal_values_in_HSE06_MHz": [118, 102, 101], "axis_of_b_in_HSE06": "0.77 0.49 -0.40"}, {"nucleus": "³¹P", "count": 1, "place_Å": "-4.45 -2.98 2.89", "from_the_nearest_atom_with_the_most_spin_Å": 4.21, "neighbours": "4 In at 2.56 to 2.59 Å", "spin_on_each_atom": {"HSE06": 0.03, "DD-PBE0": 0.03, "r²SCAN": 0.031, "PBEsol": 0.031, "PBEsol on the mesh": 0.031}, "spin_in_its_sphere_in_HSE06": {"s": 0.005, "p": 0.012, "d": 0.001}, "isotropic_a_MHz": {"HSE06": 95.1, "DD-PBE0": 97.7, "r²SCAN": 101, "PBEsol on the mesh": 89.3}, "axial_b_MHz": {"HSE06": 7.93, "DD-PBE0": 7.81, "r²SCAN": 7.8, "PBEsol": 7.34, "PBEsol on the mesh": 8.23}, "principal_values_in_HSE06_MHz": [111, 88.0, 86.3], "axis_of_b_in_HSE06": "0.61 0.64 -0.47"}], "agreement_between_methods": {"about": "Each is against HSE06. The overlap is 1 − Σ|s − s′|/Σ(|s| + |s′|) over all atoms, and is 1 where their spins are the same. The counts and the mean are over the shells above that have a principal value of 5 MHz or more in HSE06, and the mean is of the changes' sizes, in the principal value whose axis lies nearest to that of HSE06's largest.", "DD-PBE0": {"overlap_of_the_atoms'_spins": 0.96, "shells_with_the_same_sign_of_a": "8 of 8", "same_strongest_shell": true, "mean_change_in_the_largest_principal_value_percent": 9}, "r²SCAN": {"overlap_of_the_atoms'_spins": 0.98, "shells_with_the_same_sign_of_a": "8 of 8", "same_strongest_shell": true, "mean_change_in_the_largest_principal_value_percent": 4}, "PBEsol": {"overlap_of_the_atoms'_spins": 0.9, "shells_with_the_same_sign_of_a": "8 of 8", "same_strongest_shell": true, "mean_change_in_the_largest_principal_value_percent": 19}}, "host_crystal": {"space_group": "F-43m", "primitive_cell_Å": ["2.9534 -2.9534 0.0000", "-2.9534 0.0000 -2.9533", "2.9534 2.9534 0.0000"], "supercell_matrix": [[-3, -6, -3], [-3, 0, 3], [-3, 0, -3]], "nearest_image_Å": 17.7}, "run_times": ["a rough start in PBEsol or PBEsol+U, an HSE06 relaxation, and the couplings in HSE06 and then in the three other methods, and in PBEsol on a mesh, in VASP (216 atoms): 9,315 s on 32 vCPUs (AMD EPYC)."]}